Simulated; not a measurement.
{"formula": "Y7SbAs5", "space_group": "Cmcm", "property": "plasma frequency and Fermi velocity", "method": {"name": "r²SCAN+rVV10", "program": "The DFT code and BoltzTraP2 26.3.1", "known_error": "In our tests on 28 metals, its plasma frequencies missed the measured ones by 13% in the median and were mostly too high, most of all in the magnets Fe and FeSn, at 1.7 and 2.6 times the measured."}, "notes": ["BoltzTraP2 interpolated the bands from 412 irreducible k-points. The sums over the Fermi surface are at 300 K, without spin–orbit coupling. The plasma frequency is Drude's, unscreened. All electrons are taken to have one mean free path λ, which isn't calculated. Correlations that make electrons heavier are left out."], "structure": {"cell": {"a": 4.127, "b": 13.472, "c": 24.233}, "sites": [["Y", "4c", 0, 0.4701, 0.25], ["Y", "8f", 0, 0.0902, 0.6054], ["Y", "8f", 0, 0.176, 0.1754], ["Y", "8f", 0, 0.3634, 0.5349], ["Sb", "4c", 0, 0.7998, 0.25], ["As", "4a", 0, 0, 0], ["As", "8f", 0, 0.2724, 0.0735], ["As", "8f", 0, 0.4563, 0.6424]], "relaxed_in": "r²SCAN+rVV10", "starting_structure": "a calculated one from the Alexandria database"}, "values": {"plasma_frequency_eV": 1.92, "rms_fermi_velocity_1e5_m_per_s": 3.56, "resistivity_times_mean_free_path_1e-16_ohm_m2": 51.9, "lowest_plasma_frequency_eV": 1.19, "highest_plasma_frequency_eV": 2.36, "resistivity_times_mean_free_path_along_best_axis_1e-16_ohm_m2": 34.3, "resistivity_times_mean_free_path_along_worst_axis_1e-16_ohm_m2": 108}, "ground_state": {"method": "r²SCAN+rVV10", "program": "dft", "energy_above_hull_meV_per_atom": 7, "magnetic_order": "none"}, "notes_on_the_results": {"notes": ["The plasma frequency is 2.36 eV along a, 2.01 along b and 1.19 along c, with a root mean square of 1.92. On their own k-mesh, these sums have 0.29 states per eV and atom at the Fermi level.", "The resistivity times λ is 34.3 × 10⁻¹⁶ Ω m² along a, 51.5 along b and 108 along c, with a harmonic mean of 51.9."]}, "run_times": {"this_property": ["r²SCAN+rVV10 single point with band energies, 7 runs (26 atoms, 80 k-points): from 49 s (bands at 44 k-points) to 3.5 min (bands at 320 k-points) on 16 vCPUs (Intel Xeon), summing to 14 min.", "BoltzTraP2, band interpolation and Boltzmann transport, 4 runs (26 atoms, 8 bands): from 2 s (44 irreducible k-points) to 4 s (172 irreducible k-points) on 4 vCPUs (AMD EPYC), summing to 11 s.", "Together these used 3.9 vCPU-hours."]}}